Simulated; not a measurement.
{"formula": "ScPd9Al2", "space_group": "P4/mmm", "property": "electric field gradients and quadrupole couplings", "method": {"name": "r²SCAN", "program": "our DFT code", "known_error": "In our tests on 74 crystals, 83 quadrupole couplings of various elements lay typically 10% from the measured ones, and within 25% four times in five, though small ones can be far off."}, "notes": ["The gradients are for atoms at rest. Vzz is the tensor's principal value of largest size. A coupling is the size of eQVzz/h, for the isotope's tabulated quadrupole moment Q (Stone, IAEA, INDC(NDS)-0833, 2021). A site's number counts its element's sites in the structure's order."], "caution": "Some of these results are doubtful; see the notes after them.", "structure": {"cell": {"a": 3.923, "c": 11.614}, "sites": [["Sc", "1a", 0, 0, 0], ["Pd", "1c", 0.5, 0.5, 0], ["Pd", "2e", 0, 0.5, 0.5], ["Pd", "2h", 0.5, 0.5, 0.3361], ["Pd", "4i", 0, 0.5, 0.1744], ["Al", "2g", 0, 0, 0.3381]], "relaxed_in": "r²SCAN", "starting_structure": "a calculated one from the Alexandria database"}, "values": {"sites": {"Sc": {"Vzz_1e21_V_per_m2": 0.1, "asymmetry": 0.0, "isotope": "45Sc", "quadrupole_coupling_size_MHz": 0.511, "highest_NQR_line_MHz": 0.11}, "Pd1": {"Vzz_1e21_V_per_m2": -10.3, "asymmetry": 0.0, "isotope": "105Pd", "quadrupole_coupling_size_MHz": 165, "highest_NQR_line_MHz": 49.5}, "Pd2": {"Vzz_1e21_V_per_m2": -4.15, "asymmetry": 0.05, "isotope": "105Pd", "quadrupole_coupling_size_MHz": 66.2, "highest_NQR_line_MHz": 19.8}, "Pd3": {"Vzz_1e21_V_per_m2": -3.21, "asymmetry": 0.0, "isotope": "105Pd", "quadrupole_coupling_size_MHz": 51.2, "highest_NQR_line_MHz": 15.4}, "Pd4": {"Vzz_1e21_V_per_m2": -6.04, "asymmetry": 0.2, "isotope": "105Pd", "quadrupole_coupling_size_MHz": 96.3, "highest_NQR_line_MHz": 28.7}, "Al": {"Vzz_1e21_V_per_m2": -0.1, "asymmetry": 0.0, "Vzz_axis": "along c", "isotope": "27Al", "quadrupole_coupling_size_MHz": 0.344, "highest_NQR_line_MHz": 0.103}}}, "ground_state": {"method": "r²SCAN", "program": "our DFT code", "energy_above_hull_meV_per_atom": 30, "magnetic_order": "none"}, "notes_on_the_results": {"notes": ["At Al, a coarser mesh of k-points changes the gradient by 11%.", "By Löwdin's projections, Al's p orbital along the axis of Vzz holds 0.69 electrons, and the two across it 0.67 each on average. These counts move charge from anions to cations, so they compare only between sites with like neighbours, and to about 0.03 electron. In our tests an imbalance of under 0.2 electron followed the gradient poorly.", "The gradient at Pd1, Pd2, Pd3 and Pd4 is what is left of large parts that cancel. In our repeats of gradients over 0.3 × 10²¹ V/m² that passed our other checks, our DFT code's and VASP's sizes differed by over a quarter at 3 of 36 sites of Pd and 12 of 55 of Pt.", "At Sc, Pd1, Pd2, Pd3 and Pd4, a coarser mesh of k-points may change the gradient by up to a quarter, or by 0.04 × 10²¹ V/m² where it is small."]}, "run_times": {"this_property": ["Our DFT code, r²SCAN single point with electric field gradients (12 atoms, 1,024 k-points): 14 s on 16 vCPUs (AMD EPYC).", "Our DFT code, r²SCAN single point with electric field gradients (12 atoms, 486 k-points): 21 s on 4 vCPUs (AMD EPYC).", "Our DFT code, r²SCAN single point (12 atoms, 486 k-points): 38 s on 4 vCPUs (AMD EPYC).", "Together these used 7.7 vCPU-minutes."]}}